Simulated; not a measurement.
{"formula": "CoPtP", "space_group": "P4/nmm", "property": "orbital make-up of the electronic states", "method": {"name": "r²SCAN, with Löwdin's projections of the states", "program": "our DFT code", "known_error": "In our tests on 61 crystals, our DFT code and VASP agreed within 0.05 eV on a centre and 1 point on a share nine times in ten, but another choice of orbitals often changes a share by 10 to 60% of itself, and typically moves a centre by 0.1 eV, or by 0.3 for an early metal's d and 0.7 for a metal's p."}, "notes": ["Our DFT code projects the states on free atoms' orbitals, made orthogonal by Löwdin's method, and our own script averages over energy, so counts and shares are approximate.", "A shell's centre is the mean energy of the middle 80% of its filled states, over all its element's atoms, and its marks are the means around their 10% and 90% points. Its count includes its share of the bonds, so a formally empty shell has one too.", "Energies are from the Fermi level, and states are counted down to −12 eV, or −17 for P 3p. A shell may have gaps between its marks, so its centre is a mean and needn't be a level. Weight in a distant band can pull a mark far out, and the centre too.", "Densities of states are of both spins, and are converged to about 5%, except beside narrow peaks and in dips. Those at the Fermi level are averaged over about 0.1 eV, so beside a steep edge they take in its tail.", "The rest of the states lies in shells that aren't named, such as most elements' outer s, or in no orbital, as between the atoms. Most metals' empty p shells aren't projected on, so their neighbours' counts and shares take in part of that weight.", "These states are calculated without spin–orbit coupling, which would split Pt 5d.", "The remaining notes are on the crystal's structure and ground state.", "r²SCAN puts the magnetic metals Cr, Fe and Co too low in energy beside many of their compounds, so one that has been made can seem unstable, most of all where that element is among its competing phases."], "values": {"filled_shells": {"Co 3d": {"electrons_per_atom": 8.0, "centre_eV": -2.49, "lower_mark_eV": -5.3, "upper_mark_eV": -1.0}, "Pt 5d": {"electrons_per_atom": 8.9, "centre_eV": -4.19, "lower_mark_eV": -6.9, "upper_mark_eV": -1.7}, "P 3p": {"electrons_per_atom": 3.6, "centre_eV": -6.37, "lower_mark_eV": -8.5, "upper_mark_eV": -3.0}}, "states_at_the_fermi_level_per_eV_per_atom": 0.24, "mean_states_per_eV_per_atom_in_ranges_from_the_fermi_level": {"−1.5 to 0 eV": 0.79, "−0.3 to 0 eV": 0.22, "0 to 0.3 eV": 0.24, "0 to 1.5 eV": 0.57}, "shares_at_the_fermi_level_percent": {"Co 3d": 69, "P 3p": 13, "Pt 5d": 10, "the rest": 7}, "states_at_the_fermi_level_per_eV_per_atom_of_its_element": {"Co 3d": 0.5, "Pt 5d": 0.074, "P 3p": 0.096}}, "structure": {"origin_choice": 2, "cell": {"a": 3.622, "c": 5.734}, "sites": [["Co", "2a", 0.75, 0.25, 0], ["Pt", "2c", 0.25, 0.25, 0.3867], ["P", "2c", 0.25, 0.25, 0.7826]], "relaxed_in": "r²SCAN", "starting_structure": "a calculated one from the Alexandria database"}, "ground_state": {"method": "r²SCAN", "program": "our DFT code", "energy_above_hull_meV_per_atom": 50, "magnetic_order": "none"}, "notes_on_the_results": {"notes": ["Within 1.5 eV of the Fermi level the density of states, per eV and atom and averaged over about 0.1 eV, is highest (2.17) at −1.45 eV. It stays above half of that from −1.63 to −1.12 eV, which reaches beyond those 1.5 eV. Within 1.5 eV of the Fermi level it is lowest (0.21) at −0.05 eV."]}, "run_times": {"this_property": ["Our DFT code, r²SCAN single point with density of states (6 atoms, 600 k-points, 3,888-point k-mesh for the density of states): 26 s on 4 vCPUs (AMD EPYC)."]}}